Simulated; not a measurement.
{"formula": "YFeO3", "space_group": "Pnma", "property": "relaxed structure and ground state", "method": {"name": "LDA", "program": "dft", "in_general": "The crystal is relaxed with density functional theory in a plane-wave PAW code, using LDA, the local density approximation, with spin. DFT starts from a learned potential's guess (PET-MAD or PET-OMat) where that lies near the starting structure, and from the starting structure too where the guess goes far. A few collinear magnetic orders are tried wherever a moment survives, and the relaxation keeps the starting symmetry unless such an order lowers it. All this is at 0 K, for perfectly ordered crystals, without zero-point energy, spin–orbit coupling, a Hubbard U or long-range dispersion forces.", "caveats": ["The ground state's runs didn't search the filling of the open d or f shell, so a state of lower energy, perhaps with a gap, may have been missed.", "Its PAW files were made for PBE, and in tests two programs' LDA formation energies typically differed by 0.01 eV per atom, and by 0.02 in oxides."]}, "structure": {"cell": {"a": 5.427, "b": 7.227, "c": 5.002}, "sites": [["Y", "4c", 0.0751, 0.25, 0.4768], ["Fe", "4a", 0, 0, 0], ["O", "4c", 0.4733, 0.25, 0.5971], ["O", "8d", 0.1988, 0.5483, 0.6895]], "relaxed_in": "LDA", "starting_structure": "a measured one from the Crystallography Open Database", "before_relaxation": {"space_group": "Pnma", "cell": {"a": 5.588, "b": 7.595, "c": 5.274}, "sites": [["Y", "4c", 0.0685, 0.25, 0.4821], ["Fe", "4a", 0, 0, 0], ["O", "4c", 0.4603, 0.25, 0.6104], ["O", "8d", 0.1954, 0.5567, 0.6922]]}}, "values": {"volume_Å3_per_atom": 9.81, "density_g_per_cm3": 6.53, "formation_energy_eV_per_atom": -2.745, "band_gap_eV": 0.0, "magnetic_order": "ferromagnetic", "net_spin_moment_μB_per_formula_unit": 1.0, "largest_atomic_spin_moment_μB": 0.8}, "measured": ["Measured at an unlisted temperature: a = 5.588 Å, b = 7.595 Å and c = 5.274 Å (Acta Crystallographica B, 1995; COD 2101386). The relaxed volume is 12.3% smaller. In the measured cell, the relaxed fractional coordinates put every atom within 0.11 Å of its measured place."], "notes_on_the_results": {"notes": ["Relaxed YFeO₃: space group Pnma, 20 atoms in the primitive cell, 9.81 Å³ per atom, 6.53 g/cm³", "Neighbours: Y has 8 O at 2.20 to 2.50 Å [1 more O at 2.92 Å]. Fe has 6 O (2 at 1.88 and 4 at 1.92 Å) [FeO₆ octahedron]. O1 has 2 Fe at 1.88 Å (149° apart) and 2 Y at 2.20 and 2.24 Å. O2 has 2 Fe at 1.92 Å (147° apart) and 3 Y (1 at 2.24, 1 at 2.39 and 1 at 2.50 Å). The shortest Y–Fe distance is 2.93 Å, Y–Y 3.54 Å and Fe–Fe 3.61 Å.", "Formation energy: −2.745 eV per atom, from hcp Y (space group P6_3/mmc), hcp Fe (space group P6_3/mmc; LDA puts this form 160 meV per atom lower than bcc Fe) and O₂ molecules.", "Magnetism: ferromagnetic, with a net moment of 1.00 μB per formula unit (μ₀M = 0.238 T). The pairs that O bridges at over 140° are Fe–O–Fe at 3.61 Å (149°) and 3.69 Å (147°). The moments within atomic spheres, whose radii are about 0.4 of each atom's shortest bond and so grow with it, are Fe 0.80, O1 0.04 μB.", "This is the lowest state found from 23 collinear starts. On the structure relaxed from parallel spins, rougher runs with fewer k-points give the states these energies in meV per Fe, by the share of Fe–Fe pairs that are opposed: parallel, 0; none at 3.61 Å, 1/4 at 3.69 Å and half at 5.00 Å, +12.0; half at 3.61 Å, none at 3.69 Å and none at 5.00 Å, +14.6; none at 3.61 Å, half at 3.69 Å and none at 5.00 Å, +21; all at 3.61 Å, all at 3.69 Å and none at 5.00 Å, +86. With each relaxed and with the full k-points, the best other state of short period (none at 3.61 Å, half at 3.69 Å and all at 5.00 Å) lies 16.7 meV per Fe higher. An order that turns over less often, as with two layers up and two down, or unevenly, as with one spin in four, lies closer to parallel spins, at +10.7 meV per Fe with the full k-points, but isn't counted as the best other state. At least one more order whose period is longer than the shortest in its direction lies closer too, and isn't counted either. The list leaves out further states, from +21 up.", "Band gap (LDA): none, so it is a metal. The density of states at the Fermi level, averaged over about 0.1 eV, is 0.60 per eV per atom. Its spin polarisation is 100%, in favour of the minority spin. It is a half-metal: the majority spin has a gap of 0.66 eV, with the Fermi level 0.46 eV above the gap's lower edge."]}, "run_times": {"this_calculation": ["LDA single point, 15 runs (20 atoms): from 3 s (96 k-points, light settings) to 30 s (128 k-points, spin-polarised, light settings) on 4 vCPUs, summing to 3.9 min.", "LDA single point, 21 runs (spin-polarised): from 10 s (40 atoms, 48 k-points, light settings) to 12 min (80 atoms, 128 k-points) on 16 vCPUs, summing to 23 min.", "LDA relaxation, 6 runs (spin-polarised): from 3.1 min (20 atoms, 200 k-points, 11 steps) to 5.9 min (40 atoms, 100 k-points, 6 steps) on 16 vCPUs, summing to 27 min.", "LDA single point with band energies, 2 runs (20 atoms, 512 k-points, spin-polarised): 49 s (bands at 18 k-points) and 75 s (bands at 215 k-points) on 16 vCPUs (Intel Xeon).", "Together these used 14 vCPU-hours."]}}